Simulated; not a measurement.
{"formula": "Ta5As4", "space_group": "I4/m", "property": "electron–phonon coupling and superconductivity", "method": {"name": "Harmonic phonons and their coupling to the electrons by linear response in r²SCAN, without spin–orbit coupling, and then the isotropic Eliashberg equations, with an assumed μ* of 0.13, the conventional value (arXiv:cond-mat/9604124), which we take at the phonons' root mean square energy", "program": "dft", "known_error": "In our tests on 39 superconductors it gave 0.3 to 5.5 times the measured transition temperature, and typically 1.3 times, on 20 its λ was typically 1.5 times the value inferred from experiment, and a few metals that hardly superconduct, or don't, got transitions of up to 12 K."}, "notes": ["The mesh of phonons stands for a supercell 17 Å wide. The electrons' smearing of 0.4 eV, with which the phonons were calculated, can hide a weak charge-density wave. For the sums over the Fermi surface, the phonons and their coupling were interpolated onto a much denser mesh.", "Spin–orbit coupling is left out, which may matter with Ta.", "A transition temperature of zero means that none was found down to 0.1 K."], "values": {"electron_phonon_coupling_lambda": 0.31, "lambda_by_the_element_that_moves": {"Ta": 0.2, "As": 0.12}, "three_lowest_branches_share_of_lambda_percent": 18, "most_strongly_coupled_share_of_the_zone_that_gives_half_of_lambda_percent": 35, "superconducting_temperature_K": 0.0, "superconducting_temperature_at_other_mu_star_K": {"0.10": 0.12, "0.16": 0}, "superconducting_temperature_anisotropic_K": 0.0, "sommerfeld_coefficient_with_phonon_enhancement_mJ_per_K2_per_mol_of_formula_units": 8.2, "states_of_both_spins_at_fermi_level_per_eV_per_atom": 0.3, "plasma_energy_eV": 2.6, "root_mean_square_fermi_speed_1e6_m_per_s": 0.4, "coupling_weighted_logarithmic_mean_phonon_energy_meV": 16, "coupling_weighted_root_mean_square_phonon_energy_meV": 19, "lambda_times_mean_square_phonon_energy_meV2": 110, "phonon_energy_below_which_half_of_lambda_lies_meV": 16, "highest_phonon_energy_meV": 32}, "structure": {"cell": {"a": 9.837, "c": 3.446}, "sites": [["Ta", "2a", 0, 0, 0], ["Ta", "8h", 0.3054, 0.3686, 0], ["As", "8h", 0.0526, 0.2826, 0]], "relaxed_in": "r²SCAN", "starting_structure": "a measured one from the Crystallography Open Database"}, "ground_state": {"method": "r²SCAN", "program": "dft", "energy_above_hull_meV_per_atom": 0, "magnetic_order": "none"}, "notes_on_the_results": {"notes": ["With an eighth of the points on the mesh for the Fermi surface, λ comes out 12% lower. That is usually mostly the coarser mesh's own error, and no error bar. The full mesh's density of states is within 3% of the converged one. The phonons' own mesh wasn't refined."]}, "run_times": {"this_property": ["r²SCAN single point, 2 runs (9 atoms): 6 s (81 k-points) and 19 s (625 k-points) on 4 vCPUs.", "r²SCAN relaxation (9 atoms, 324 k-points, 2 steps): 6 s on 16 vCPUs (Intel Xeon 6975P-C).", "r²SCAN DFPT electron–phonon coupling with its ground state, Boltzmann resistivity and Eliashberg equations (9 atoms, 192 k-points, 24-point q-mesh, 3,000-point fine k- and q-mesh): 2.6 h on 60 vCPUs (AMD EPYC).", "Together these used 157 vCPU-hours."]}}